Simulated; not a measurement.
{"formula": "Cu2Zn3", "space_group": "Imma", "property": "optical response and colour of a metal", "method": {"name": "r²SCAN", "program": "dft", "known_error": "In our tests on 21 metals, its reflectance near 633 nm missed the measured one by 4 percentage points in the median, but by 19 to 28 in copper, TiN and AuAl₂, and in an earlier test by 38 in VN."}, "notes": ["The spectrum is that of independent particles, without local fields or spin–orbit coupling. The free electrons' damping isn't calculated, but taken as 0.1 eV. The transitions between bands are smeared by 0.1 eV, and their lifetimes, which would smooth peaks and dips, are left out.", "A reflectance is a flat surface's at normal incidence, and the colour is that of its mirror reflection in daylight. They and ε are means over polarisations. The film is free-standing and has that mean ε, and the sunlight is AM1.5G. The sphere is far smaller than the wavelength, and a value for a range is a mean over photon energy.", "r²SCAN puts the filled d bands of Cu too high, so any transitions from them begin too low, in a true metal by some tenths of an eV.", "The lowest plasmon is taken as the first energy at which ε₁ rises through zero with an ε₂ under 2, or under 5 if that zero is sharp. The strongest peak of energy loss can lie far higher. Over 8 eV ε₁ often grazes zero, so the plasmon can be many eV wide, and another zero could have counted. Its energy hasn't been tested against measurement."], "caution": "The crystal's structure or ground state is in some doubt; see the notes after the results.", "values": {"unscreened_plasma_energy_of_free_electrons_eV": 7.4, "least_unscreened_plasma_energy_over_polarisations_eV": 6.37, "polarisation_of_plasmon_and_onset": "along a", "lowest_plasmon_eV": 12.67, "interband_onset_eV": null, "reflectance_percent": {"450 nm": 62, "550 nm": 78, "633 nm": 84, "650 nm": 84}, "permittivity_at_633_nm": {"ε1": -24, "ε2": 12}, "interband_ε2": {"0.5 eV": 97, "0.75 eV": 51, "1 eV": 36, "1.25 eV": 29, "1.5 eV": 28, "2 eV": 11, "3 eV": 9.8, "5 eV": 4.8}, "plasmonic_quality_−ε1/ε2_at_633_nm": 1.9, "colour_CIELAB": {"L*": 91, "a*": 0, "b*": 12, "C*": 12}, "sunlight_absorbed_by_an_opaque_piece_percent": 21, "daylight_through_a_10_nm_film_percent": 30, "width_of_hyperbolic_range_eV": 0.0, "absorption_of_a_small_sphere_in_water_um2_per_um3": {"400 to 700 nm": 17, "700 to 1350 nm": 2.1}, "mean_interband_ε2_from_800_to_2500_nm": 42}, "structure": {"cell": {"a": 3.897, "b": 6.234, "c": 11.212}, "sites": [["Cu", "4e", 0, 0.25, 0.1773], ["Cu", "4e", 0, 0.25, 0.4765], ["Zn", "4a", 0, 0, 0], ["Zn", "8h", 0, 0.048, 0.6721]], "relaxed_in": "r²SCAN", "starting_structure": "a calculated one from the Alexandria database"}, "ground_state": {"method": "r²SCAN", "program": "dft", "energy_above_hull_meV_per_atom": 70, "magnetic_order": "none"}, "notes_on_the_results": {"notes": ["The free electrons' plasma energy is 7.40 eV (7.9 along a, 7.8 along b and 6.4 along c). The plasmon is given for light polarised along a, where the crystal conducts best. With the transitions between bands, the lowest plasmon lies at 12.67 eV, where that polarisation's ε₁ rises through zero and ε₂, with the free electrons' part, is 1.1.", "Up to 8 eV, the mean ε₂ of the transitions between bands has a local peak of 9.8 at 3.0 eV. For light polarised along a, the ε₂ of the transitions between bands is already over 1 at 0.3 eV, the lowest energy that is looked at, so no onset is given. A clear window, in which it stays under 1 just above the plasmon, is looked for only where the plasmon lies under 5 eV.", "The absorption of a small sphere of it in water has no strong, clear peak between 0.5 and 5 eV, but rises to 109 μm² per μm³ by 5 eV. The sphere's plasmon needs ε₁ near −3.5 and a small ε₂.", "The remaining notes are on the crystal's structure and ground state.", "The crystal's relaxation began in space group C2/c with 10 atoms in the primitive cell, and ended within 0.03 Å of the higher symmetry of space group Imma.", "Another structure of this formula, one from Alexandria in space group Fdd2, lies 10 meV per atom below the crystal."]}, "run_times": {"this_property": ["r²SCAN single point with independent-particle optics (10 atoms, 480 k-points, 240-point k-mesh for the optics, 120 bands, k·p interpolation between the k-points): 2.7 min on 4 vCPUs (Intel Xeon)."]}}